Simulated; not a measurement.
{"formula": "Sr2Zn3Al", "space_group": "Fmmm", "property": "orbital make-up of the electronic states", "method": {"name": "r²SCAN, with Löwdin's projections of the states", "program": "our DFT code", "known_error": "In our tests on 61 crystals, our DFT code and VASP agreed within 0.05 eV on a centre and 1 point on a share nine times in ten, but another choice of orbitals often changes a share by 10 to 60% of itself, and typically moves a centre by 0.1 eV, or by 0.3 for an early metal's d and 0.7 for a metal's p."}, "notes": ["Our DFT code projects the states on free atoms' orbitals, made orthogonal by Löwdin's method, and our own script averages over energy, so counts and shares are approximate.", "A shell's centre is the mean energy of the middle 80% of its filled states, over all its element's atoms, and its marks are the means around their 10% and 90% points. Its count includes its share of the bonds, so a formally empty shell has one too.", "In our tests against measurement (in arXiv:1505.05245 and arXiv:2007.11150), r²SCAN put the d states of Zn and Cd 1.6 to 3.2 eV too high.", "Energies are from the Fermi level, and states are counted down to −17 eV. A shell may have gaps between its marks, so its centre is a mean and needn't be a level. Weight in a distant band can pull a mark far out, and the centre too.", "Densities of states are of both spins, and are converged to about 5%, except beside narrow peaks and in dips. Those at the Fermi level are averaged over about 0.1 eV, so beside a steep edge they take in its tail.", "The rest of the states lies in shells that aren't named, such as most elements' outer s, or in no orbital, as between the atoms. Most metals' empty p shells aren't projected on, so their neighbours' counts and shares take in part of that weight.", "The empty d shell of Sr is projected on for the shares, and not for the counts.", "The d shell of Sr is wide enough to take in part of the neighbours' states, so its weight at the Fermi level can be too high."], "caution": "The crystal's structure or ground state is in some doubt; see the notes after the results.", "structure": {"cell": {"a": 8.691, "b": 9.057, "c": 15.658}, "sites": [["Sr", "8f", 0.25, 0.25, 0.25], ["Sr", "8g", 0.2391, 0, 0], ["Zn", "8i", 0, 0, 0.1676], ["Zn", "16m", 0, 0.2526, 0.0828], ["Al", "8i", 0, 0, 0.3355]], "relaxed_in": "r²SCAN", "starting_structure": "a guess, made by putting other elements into a known structure and scaling its cell"}, "values": {"filled_shells": {"Zn 3d": {"electrons_per_atom": 10.0, "centre_eV": -7.31, "lower_mark_eV": -7.6, "upper_mark_eV": -7.0}, "Al 3p": {"electrons_per_atom": 3.5, "centre_eV": -1.54, "lower_mark_eV": -4.5, "upper_mark_eV": -0.3}}, "states_at_the_fermi_level_per_eV_per_atom": 0.68, "mean_states_per_eV_per_atom_in_ranges_from_the_fermi_level": {"−1.5 to 0 eV": 0.55, "−0.3 to 0 eV": 0.69, "0 to 0.3 eV": 0.6, "0 to 1.5 eV": 0.56}, "shares_at_the_fermi_level_percent": {"Sr 4d": 40, "Al 3p": 23, "Zn 3d": 1, "the rest": 36}, "states_at_the_fermi_level_per_eV_per_atom_of_its_element": {"Sr 4d": 0.82, "Zn 3d": 0.008, "Al 3p": 0.93}}, "ground_state": {"method": "r²SCAN", "program": "our DFT code", "energy_above_hull_meV_per_atom": 26, "magnetic_order": "none"}, "notes_on_the_results": {"notes": ["Within 1.5 eV of the Fermi level the density of states, per eV and atom and averaged over about 0.1 eV, is highest (0.72) at −0.10 eV. Within 1.5 eV of the Fermi level it is lowest (0.34) at the lower end of that range.", "The remaining notes are on the crystal's structure and ground state.", "The crystal's relaxation moved far from the starting structure.", "Another structure of this formula, one from Alexandria in space group Cm, lies 18 meV per atom below the crystal."]}, "run_times": {"this_property": ["Our DFT code, r²SCAN single point with density of states, 2 runs (12 atoms, 6×6×6 k-mesh, 11×11×11 k-mesh for the density of states): 52 to 58 s each on 16 vCPUs (Intel Xeon).", "Of these, the runs added for the analysis of the shells (methods run: r²SCAN) used 15 vCPU-minutes.", "Of these, the runs added for the analysis of the Fermi level (methods run: r²SCAN) used 14 vCPU-minutes.", "A calculation may also rest on runs that weren't added for it."]}}